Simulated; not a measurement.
{"formula": "La3Co4Ge4", "space_group": "C2/m", "property": "plasma frequency and Fermi velocity", "method": {"name": "r²SCAN", "program": "The DFT code and BoltzTraP2 26.3.1", "known_error": "In our tests on 28 metals, its plasma frequencies missed the measured ones by 13% in the median and were mostly too high, most of all in the magnets Fe and FeSn, at 1.7 and 2.6 times the measured."}, "notes": ["BoltzTraP2 interpolated the bands from 2960 irreducible k-points. The sums over the Fermi surface are at 300 K, without spin–orbit coupling. The plasma frequency is Drude's, unscreened. All electrons are taken to have one mean free path λ, which isn't calculated. Correlations that make electrons heavier are left out.", "These are the figures of the magnetic order that is given, and can change much with that order.", "The remaining notes are on the crystal's structure and ground state.", "r²SCAN puts the magnetic metals Cr, Fe and Co too low in energy beside many of their compounds, so one that has been made can seem unstable, most of all where that element is among its competing phases.", "r²SCAN can give a metal moments that are too large, or that the real one lacks, and can choose the wrong order."], "caution": "The crystal's structure or ground state is in some doubt; see the notes after the results.", "structure": {"cell": {"a": 24.203, "b": 4.293, "c": 4.265, "beta": 99.23}, "sites": [["La", "2a", 0, 0, 0], ["La", "4i", 0.1541, 0, 0.6698], ["Co", "4i", 0.2486, 0, 0.269], ["Co", "4i", 0.4011, 0, 0.9273], ["Ge", "4i", 0.2987, 0, 0.8066], ["Ge", "4i", 0.4461, 0, 0.4605]], "relaxed_in": "r²SCAN", "starting_structure": "a calculated one from the Open Quantum Materials Database"}, "values": {"plasma_frequency_eV": 1.72, "rms_fermi_velocity_1e5_m_per_s": 2.36, "resistivity_times_mean_free_path_1e-16_ohm_m2": 41.5, "lowest_plasma_frequency_eV": 0.98, "highest_plasma_frequency_eV": 2.46, "resistivity_times_mean_free_path_along_best_axis_1e-16_ohm_m2": 21.2, "resistivity_times_mean_free_path_along_worst_axis_1e-16_ohm_m2": 106}, "ground_state": {"method": "r²SCAN", "program": "dft", "energy_above_hull_meV_per_atom": 75, "magnetic_order": "antiferromagnetic"}, "notes_on_the_results": {"notes": ["The plasma frequency is 2.46 eV along b, 1.35 at 35° from [101] and 0.98 at 35° from [10−1], with a root mean square of 1.72. On their own k-mesh, these sums have 0.40 states per eV and atom at the Fermi level.", "The resistivity times λ is 21.2 × 10⁻¹⁶ Ω m² along b, 64.0 at 36° from [101] and 106 at 34° from [10−1], with a harmonic mean of 41.5.", "The remaining notes are on the crystal's structure and ground state.", "The crystal's relaxation began in space group Immm with 11 atoms in the primitive cell, and didn't keep that symmetry.", "Another structure of this formula, one from Alexandria in space group I-43m, lies 35 meV per atom below the crystal."]}, "run_times": {"this_property": ["r²SCAN single point with band energies, 20 runs (22 atoms, 240 k-points, spin-polarised): from 1.9 min (bands at 328 k-points) to 6.2 min (bands at 329 k-points) on 16 vCPUs, summing to 68 min.", "BoltzTraP2, band interpolation and Boltzmann transport, 5 runs (22 atoms, 26 bands): from 4 s (59 irreducible k-points) to 51 s (2,960 irreducible k-points) on 4 vCPUs (AMD EPYC), summing to 73 s.", "Together these used 18 vCPU-hours."]}}